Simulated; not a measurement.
{"formula": "Cs2BaNpO5", "space_group": "Immm", "property": "effective masses", "method": {"name": "r²SCAN without spin–orbit coupling or phonons, as the bare bands' conductivity masses, averaged over each edge's carriers at 300 K", "program": "The DFT code and BoltzTraP2 26.3.1"}, "notes": ["A carrier's mass is the harmonic mean over directions.", "The distance to the next band is the least at one k-point, among the states within 0.1 eV of the edge.", "The moments are held in their order, which a real crystal may have lost at 300 K. Another order, even of nearly the same energy, can halve or double a heavy mass.", "Values are capped at 50 mₑ. A heavier mass is only rough, and the interpolation's noise can make it far too light.", "In reality an actinide's 5f bands are much changed by spin–orbit coupling and by correlation, which are left out, so the figures for any edge that is made of them are only a rough guide.", "The remaining notes are on the crystal's structure and ground state.", "A partly filled 5f shell has several states in r²SCAN, and a calculation can end in one that is up to 0.1 eV per atom above the lowest, with another gap and another ranking of the magnetic orders.", "The ground state's moments on neptunium are the spins alone, without the orbital moments that spin–orbit coupling brings. The real moments on neptunium, and their order, may be quite different, or they may vanish.", "r²SCAN puts the filled 5f levels of neptunium too high and the empty ones too low, so the real gap may be much wider than r²SCAN's, as it was by 1.5 to 2 eV in our tests of three dioxides.", "With spin–orbit coupling a gap in r²SCAN is usually too narrow, so it needn't be nearer the real one than the gap without.", "r²SCAN can choose the wrong magnetic order, or give one to a crystal that really has none."], "caution": "Some of these results are doubtful; see the notes after them.", "structure": {"cell": {"a": 4.286, "b": 6.131, "c": 14.199}, "sites": [["Cs", "4i", 0, 0, 0.2803], ["Ba", "2b", 0, 0.5, 0.5], ["Np", "2d", 0.5, 0, 0.5], ["O", "2c", 0.5, 0.5, 0], ["O", "8l", 0, 0.2608, 0.0983]], "relaxed_in": "r²SCAN", "starting_structure": "a calculated one from the Alexandria database"}, "values": {"electron_mass_mₑ": 3.9, "electron_masses_by_direction_mₑ": {"along a": 1.8, "along b": 5.0, "along c": "over 50"}, "electron_density_of_states_mass_mₑ": 6.2, "effective_density_of_conduction_states_at_300_K_per_cm3": 3.9e+20, "distance_to_the_next_conduction_band_of_its_spin_eV": 0.01, "hole_mass_mₑ": "over 50", "hole_masses_by_direction_mₑ": {"along b": "over 50", "along a": "over 50", "along c": "over 50"}, "hole_density_of_states_mass_mₑ": 26, "effective_density_of_valence_states_at_300_K_per_cm3": 3.3e+21, "distance_to_the_next_valence_band_of_its_spin_eV": 0.59}, "ground_state": {"method": "r²SCAN", "program": "dft", "energy_above_hull_meV_per_atom": 29, "magnetic_order": "antiferromagnetic"}, "notes_on_the_results": {"notes": ["Electrons: 1.79 mₑ along a, 5.01 along b and 180 along c, with a harmonic mean of 3.93. Their density-of-states mass, with all bands and valleys, is 6.25 mₑ. At the edge's own wavevector, the next band of its spin lies 0.07 eV higher. Among the states within 0.1 eV of the edge, that vertical distance falls to about 0.01 eV.", "Holes: 170 mₑ along b, 300 along a and 12000 along c, with a harmonic mean of 320. Their density-of-states mass, with all bands and valleys, is 25.9 mₑ. At the edge's own wavevector, the next band of its spin lies 0.62 eV lower. Among the states within 0.1 eV of the edge, that vertical distance falls to about 0.59 eV.", "The gap of these bands, 2.01 eV, is well under HSE06's, 3.95, so their edges may be other states than the real ones, or have other shapes.", "The magnetic cell is twice as large as the crystal's primitive cell. That folds the bands, so the next band can be the same one, brought from another wavevector."], "on_the_method": {"known_error": "We have no test on magnets or on bands as narrow as its electrons' and holes', whose masses depend strongly on the functional, and whose real carriers often hop as small polarons."}}, "run_times": {"this_property": ["r²SCAN single point with band energies, 4 runs (18 atoms, 120 k-points, spin-polarised): from 25 s (bands at 55 k-points) to 2.8 min (bands at 320 k-points) on 16 vCPUs, summing to 7.3 min.", "BoltzTraP2, band interpolation and Boltzmann transport (18 atoms, 12 bands, 311 irreducible k-points): 5 s on 4 vCPUs (Intel Xeon).", "Together these used 1.9 vCPU-hours."]}}